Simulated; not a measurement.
{"formula": "AgIn5Se8", "space_group": "P-42m", "property": "spin–orbit splittings at the band edges", "method": {"name": "r²SCAN with spin–orbit coupling", "program": "dft", "known_error": "In our tests on 11 semiconductors with no atom heavier than tellurium, r²SCAN's split-off energies were typically 5% under the measured ones (in Carrier and Wei, arXiv:cond-mat/0403409), while its gaps are usually too narrow, and its spin splittings have had only one test against measurement (Sakano et al., arXiv:1205.3005)."}, "notes": ["The bands, and so the gap, were made self-consistent with spin–orbit coupling, with no atom moved.", "The remaining notes are on the crystal's structure and ground state.", "A real form can lie above another if it is made at high pressure or temperature. DFT can also misrank two forms, as r²SCAN puts rutile above anatase, and hcp Co above bcc.", "r²SCAN+rVV10 puts Cu's and Ag's filled d levels too high, so such a compound's gap is typically 0.6 to 1.1 eV too narrow, and can close."], "caution": "Some of these results are doubtful; see the notes after them.", "structure": {"cell": {"a": 5.799, "c": 11.761}, "sites": [["Ag", "1a", 0, 0, 0], ["In", "1b", 0.5, 0.5, 0.5], ["In", "4m", 0, 0.5, 0.2453], ["Se", "4n", 0.225, 0.225, 0.3883], ["Se", "4n", 0.2754, 0.2754, 0.8836]], "relaxed_in": "r²SCAN+rVV10", "starting_structure": "a measured one from the Crystallography Open Database"}, "values": {"r²SCAN_gap_without_the_coupling_eV": 0.67, "r²SCAN_gap_with_the_coupling_eV": 0.67, "valence_top_at": "A", "conduction_bottom_at": "Γ", "valence_spin_splitting_meV": 0, "valence_spin_splitting_coefficient_α_eV_Å": "under 0.05", "conduction_spin_splitting_meV": 0, "conduction_spin_splitting_coefficient_α_eV_Å": 0.06}, "measured": ["Measured: band gap 1.1 eV (polycrystal, UV-vis absorption edge)."], "ground_state": {"method": "r²SCAN+rVV10", "program": "dft", "energy_above_hull_meV_per_atom": 6, "magnetic_order": "none"}, "notes_on_the_results": {"notes": ["r²SCAN's gap with the coupling, 0.67 eV, is well under HSE06's with spin–orbit coupling, 1.18, which can make the spin splittings many times too large.", "Without the coupling, neither edge is a threefold level that lies clear of the other bands, so no split-off energy is given.", "Spins at the valence edge: the band's two branches lie within 1 meV of each other. Near A they have no splitting that is linear in k, or one with a coefficient under 0.05 eV Å. The fit gives about 0.020, which is too small to be resolved here.", "Spins at the conduction edge: the band's two branches lie within 1 meV of each other. Near Γ they part by 2αk, with a linear coefficient α of 0.06 eV Å across [0 0 1] and next to nothing along it. The spins turn the opposite way to k as k goes round the point, in Dresselhaus's pattern. Their component along any one axis makes up at most 50% of their squared length, with each direction of k weighted by its splitting squared. Rashba's pattern makes up 0% of the spins' squared length, with the same weights.", "The remaining notes are on the crystal's structure and ground state.", "The crystal lies 6 meV per atom above another structure of this formula, one built by analogy with a form of AgIn₅S₈, in space group F-43m."]}, "run_times": {"this_property": ["r²SCAN single point, 2 runs (14 atoms): 17 s (32 k-points) and 29 s (100 k-points) on 4 vCPUs (AMD EPYC).", "r²SCAN single point with band energies (14 atoms, 64 k-points, bands at 59 k-points): 21 s on 16 vCPUs (AMD EPYC).", "r²SCAN single point with band energies (14 atoms, 64 k-points, bands at 14 k-points): 31 s on 4 vCPUs (AMD EPYC).", "r²SCAN+SOC single point with band energies (14 atoms, 75 k-points, with a search for the band edges over many further k-points): 1.7 min on 16 vCPUs (AMD EPYC).", "Together these used 38 vCPU-minutes."]}}